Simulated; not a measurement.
{"formula": "C3H6N10O2", "space_group": "Pc", "property": "orbital make-up of the electronic states", "method": {"name": "r²SCAN+rVV10, with Löwdin's projections of the states", "program": "our DFT code", "known_error": "In our tests on 61 crystals, our DFT code and VASP agreed within 0.05 eV on a centre and 1 point on a share nine times in ten, but another choice of orbitals often changes a share by 10 to 60% of itself, and typically moves a centre by 0.1 eV, or by 0.3 for an early metal's d and 0.7 for a metal's p."}, "notes": ["Our DFT code projects the states on free atoms' orbitals, made orthogonal by Löwdin's method, and our own script averages over energy, so counts and shares are approximate.", "A shell's centre is the mean energy of the middle 80% of its filled states, over all its element's atoms, and its marks are the means around their 10% and 90% points. Its count includes its share of the bonds, so a formally empty shell has one too.", "Energies are from the valence-band top, and states are counted down to −12 eV. A shell may have gaps between its marks, so its centre is a mean and needn't be a level. Weight in a distant band can pull a mark far out, and the centre too.", "The shares of the highest filled and the lowest empty state are means over any states that are degenerate with them. Those within 0.3 eV can differ, since a flatter band nearby can outweigh that state.", "The rest of the states lies in shells that aren't named, such as most elements' outer s, or in no orbital, as between the atoms.", "The remaining notes are on the crystal's structure and ground state.", "In a crystal of molecules, the gap in r²SCAN+rVV10 was typically 35 to 45% narrower than by G₀W₀ in our tests."], "caution": "Some of these results are doubtful; see the notes after them.", "values": {"filled_shells": {"C 2p": {"electrons_per_atom": 2.2, "centre_eV": -5.91, "lower_mark_eV": -10.3, "upper_mark_eV": -0.8}, "H 1s": {"electrons_per_atom": 0.5, "centre_eV": -7.33, "lower_mark_eV": -10.2, "upper_mark_eV": -5.7}, "O 2p": {"electrons_per_atom": 4.4, "centre_eV": -3.44, "lower_mark_eV": -8.4, "upper_mark_eV": -1.2}, "N 2p": {"electrons_per_atom": 3.3, "centre_eV": -4.82, "lower_mark_eV": -9.1, "upper_mark_eV": -0.5}}, "shares_within_0.3_eV_of_the_valence_band_top_percent": {"N 2p": 74, "C 2p": 19, "O 2p": 6, "the rest": 1}, "shares_within_0.3_eV_of_the_conduction_band_bottom_percent": {"N 2p": 49, "O 2p": 40, "C 2p": 9, "the rest": 3}, "shares_of_the_highest_filled_state_percent": {"N 2p": 71, "C 2p": 21, "O 2p": 6, "the rest": 1}, "shares_of_the_lowest_empty_state_percent": {"N 2p": 48, "O 2p": 40, "C 2p": 9, "the rest": 3}}, "structure": {"cell": {"a": 3.443, "b": 9.457, "c": 12.733, "beta": 93.41}, "sites": [["C", "2a", 0, 0.172, 0], ["C", "2a", 0.0916, 0.2233, 0.9013], ["C", "2a", 0.6077, 0.2968, 0.3323], ["H", "2a", 0.4041, 0.0943, 0.3369], ["H", "2a", 0.4285, 0.2515, 0.4776], ["H", "2a", 0.6185, 0.1417, 0.2225], ["H", "2a", 0.6234, 0.4207, 0.4643], ["H", "2a", 0.8206, 0.365, 0.1973], ["H", "2a", 0.8726, 0.484, 0.3049], ["O", "2a", 0.1747, 0.0562, 0.4838], ["O", "2a", 0.9008, 0.0078, 0.126], ["N", "2a", 0.0257, 0.0347, 0.0392], ["N", "2a", 0.2376, 0.149, 0.8187], ["N", "2a", 0.3218, 0.2223, 0.7425], ["N", "2a", 0.4157, 0.275, 0.6689], ["N", "2a", 0.5097, 0.1708, 0.2913], ["N", "2a", 0.5422, 0.326, 0.4318], ["N", "2a", 0.7593, 0.3939, 0.2715], ["N", "2a", 0.8744, 0.3926, 0.995], ["N", "2a", 0.8664, 0.2816, 0.0558], ["N", "2a", 1.0077, 0.3606, 0.8998]], "relaxed_in": "r²SCAN+rVV10", "starting_structure": "a measured one from the Crystallography Open Database"}, "ground_state": {"method": "r²SCAN+rVV10", "program": "our DFT code", "energy_above_hull_meV_per_atom": 379, "magnetic_order": "none"}, "notes_on_the_results": {"notes": ["What a shell has below the lowest energy that is counted, as in the 2s bands of N, O and F, is left out, so its count can be short. That limit may run through a band here, so the marks and centres of C 2p and H 1s may depend on it.", "The remaining notes are on the crystal's structure and ground state.", "Its volume ends 5% smaller than in the measured structure from which it began. The calculation leaves out thermal and zero-point expansion."]}, "run_times": {"this_property": ["Our DFT code, r²SCAN+rVV10 single point with density of states (42 atoms, 63 k-points, 480-point k-mesh for the density of states): 2.0 min on 16 vCPUs (AMD EPYC)."]}}